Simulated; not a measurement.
{"material": "amorphous Ge₂₀Se₅₉Te₂₁", "nominal_atomic_percent": {"Ge": 20.0, "Se": 59.0, "Te": 21.0}, "how_its_cells_were_made": "A learned potential (a NEP) cooled 6 melts of about 100 atoms (starting temperature 1200 K) at 0.7 K/ps, under 0.3 GPa, and another, PET-MAD, annealed them. VASP, in r²SCAN+rVV10 without spin, then relaxed each glass's atoms and volume at 0 K. The melts were cooled under a load, which was chosen to bring six trial glasses near their measured densities. So fast a quench leaves more disorder than a real glass has, and the composition may really crystallise or unmix.", "cell": "Number 3 of 6. One cell's values scatter about the glass's.", "atoms_in_the_cell": {"Ge": 20, "Se": 59, "Te": 21}, "structure": {"method": "A learned potential's quench, last relaxed in r²SCAN+rVV10 by our DFT code.", "cubic_cell_side_angstrom": 14.744, "positions_angstrom": {"Ge": [[9.16, 8.78, 1.73], [11.15, 9.68, 3.71], [2.79, 11.56, 7.56], [6.23, 7.56, 0.23], [0.88, 8.58, 8.71], [11.04, 14.73, 2.23], [1.77, 14.39, 4.02], [10.26, 3.22, 3.87], [1.83, 13.56, 0.39], [3.85, 5.86, 2.19], [4.03, 8.9, 9.89], [14.23, 4.53, 12.85], [12.6, 4.88, 0.68], [8.62, 14.14, 0.41], [10.63, 0.11, 9.0], [6.68, 11.11, 0.69], [10.29, 2.94, 6.92], [3.22, 2.96, 3.15], [5.22, 14.19, 14.44], [0.35, 12.14, 12.85]], "Se": [[0.62, 8.96, 11.07], [9.97, 11.27, 5.06], [11.25, 4.6, 5.54], [12.66, 1.38, 11.65], [9.49, 7.57, 6.92], [0.37, 12.11, 10.48], [0.41, 13.73, 5.78], [1.17, 1.75, 3.11], [4.06, 3.79, 1.08], [3.29, 0.67, 0.33], [12.08, 1.92, 3.14], [7.41, 10.1, 2.67], [9.09, 3.94, 8.72], [2.88, 5.08, 4.22], [1.7, 5.07, 12.23], [13.78, 7.22, 8.1], [6.15, 7.91, 10.26], [4.43, 2.28, 12.53], [8.79, 14.2, 2.79], [14.61, 14.19, 13.94], [8.51, 14.52, 8.0], [10.37, 1.17, 11.16], [6.94, 3.88, 7.68], [0.59, 10.63, 7.49], [2.47, 11.65, 13.87], [2.97, 7.62, 8.18], [5.38, 9.62, 14.12], [11.86, 12.86, 9.31], [14.69, 6.36, 6.09], [10.98, 10.21, 1.36], [9.12, 4.46, 2.18], [7.01, 0.99, 14.42], [8.83, 1.94, 5.3], [2.77, 8.4, 11.86], [10.42, 3.88, 0.35], [13.07, 6.45, 13.67], [5.03, 1.54, 3.78], [12.02, 1.52, 7.7], [5.68, 7.15, 6.15], [1.4, 12.6, 2.5], [3.84, 2.81, 6.95], [12.64, 13.08, 2.8], [13.43, 3.45, 10.82], [14.02, 3.1, 14.71], [11.98, 10.26, 12.21], [9.62, 9.68, 9.94], [13.74, 10.44, 13.81], [5.19, 6.0, 13.54], [4.86, 13.08, 12.33], [10.79, 0.13, 14.61], [2.52, 7.19, 0.73], [4.04, 11.24, 9.55], [9.97, 7.6, 3.6], [4.07, 14.37, 4.75], [5.32, 12.78, 1.6], [5.83, 7.12, 2.56], [13.18, 5.48, 2.89], [8.37, 12.04, 14.05], [8.57, 7.5, 14.57]], "Te": [[2.06, 2.54, 11.76], [4.91, 1.05, 8.65], [14.38, 7.77, 2.48], [13.58, 9.51, 4.48], [6.59, 14.33, 10.91], [1.72, 3.31, 8.33], [6.97, 5.13, 5.46], [12.02, 12.79, 5.25], [2.49, 9.56, 1.85], [14.6, 3.83, 6.44], [7.49, 9.01, 6.57], [7.44, 9.83, 11.36], [2.51, 14.33, 7.68], [2.38, 8.87, 4.54], [7.27, 4.78, 12.63], [7.82, 12.37, 9.34], [11.31, 12.71, 11.85], [5.74, 3.57, 10.69], [0.62, 14.58, 9.79], [9.71, 7.17, 9.47], [4.23, 10.69, 5.54]]}}, "density": {"method": "The volume that VASP's r²SCAN+rVV10 gave after the learned potential's quench.", "known_error": "It was about 4% under the measured density in 32 chalcogenide glasses and films.", "g_per_cm3": 4.55}, "thermal_conductivity": {"method": "Calculated by the harmonic theory of Allen and Feldman, in r²SCAN+rVV10 without spin, by our plane-wave PAW DFT code. That relaxed the cell's atoms again at its volume, to 0.003 eV/Å, and found its force constants by perturbation theory, at 300 eV and Γ. They were interpolated to 4×4×4 wavevectors, with the long-ranged forces of the Born charges. A mode's diffusivity sums its couplings to the others by the heat flux, and we gave that sum's delta function a Gaussian's standard deviation of 0.34 meV, which is four spacings of the lower half of the modes. The modes have Bose–Einstein statistics, and the structure is frozen at every temperature. Anharmonicity, the long free paths of sound waves, any electrons' heat and a film's interfaces are left out.", "known_error": "It usually reads low, and it failed its check on changes. For about 35 chalcogenide glasses and films at room temperature, it gave a median of about 0.75 of the measured value, and 0.6 to 1.15 for eight in ten. Most bulk selenides read about 0.7, as did Ge₂Sb₂Te₅, the best-measured film, while one laboratory's films and two Te-rich glasses mostly read high. It followed the changes among bulk Ge–Ga–Se glasses, but among like tellurides it did worse than assuming none. Other temperatures are unchecked, and many such glasses soften or crystallise below 600 K.", "at_300_k_w_per_m_k": 0.126, "along_x_y_and_z_at_300_k_w_per_m_k": [0.111, 0.136, 0.131], "by_temperature_w_per_m_k": {"100 K": 0.115, "150 K": 0.121, "200 K": 0.124, "250 K": 0.125, "300 K": 0.126, "400 K": 0.127, "500 K": 0.127, "600 K": 0.127}}, "dielectric_response": {"method": "Perturbation theory in r²SCAN+rVV10 by our DFT code, on one shifted k-point, with the ions' part from the harmonic modes at Γ. One soft mode can dominate that part in a cell.", "known_error": "These weren't checked against measurements, and defect levels in a quenched cell's gap can inflate them. In 99 chalcogenide cells the electronic constant was a median 6% above that of a method in VASP, and the static one 9%.", "electronic_dielectric_constant": 8.03, "static_dielectric_constant": 11.4, "mean_born_charges_e": {"Ge": 2.42, "Se": -1.02, "Te": 0.57}}, "run_times": ["r²SCAN+rVV10 relaxation, perturbation theory with a field and Allen–Feldman sums in our DFT code (100 atoms): 1,208 s on 16 vCPUs (AMD EPYC)."]}